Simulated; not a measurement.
{"formula": "Ti2CS", "space_group": "P6_3/mmc", "property": "sound speeds, the Debye temperature, and rough estimates of the thermal conductivity", "method": {"name": "Christoffel's equation for sound, starting from the crystal as relaxed in PBE", "program": "dft", "run_in": "PBE", "by_quantity": ["Debye temperature, longitudinal speed of sound, transverse speed of sound: PBE, from the elastic constants"], "in_general": "The elastic constants, from strained cells in the ground state's own method, give the speeds and the Debye temperature. Cahill's model gives the conductivity of a glass, and Slack's formula a rough one for the crystal, with no scattering calculated and the anharmonicity guessed from Poisson's ratio. In our test on 51 measured crystals, with r²SCAN's elastic constants, Slack's was typically off by a factor of 2.6, either way. The ground state's own program gives the stresses. Our own scripts fit the elastic constants to them, and apply the published formulas."}, "values": {"longitudinal_sound_speed_of_a_polycrystal_in_km/s": 8.78, "shear_sound_speed_of_a_polycrystal_in_km/s": 5.36, "Debye_mean_of_the_sound_speeds_in_km/s": 5.91, "highest_sound_speed_in_any_direction_in_km/s": 9.07, "lowest_sound_speed_in_any_direction_in_km/s": 5.03, "acoustic_impedance_of_a_polycrystal_in_MRayl": 40.7, "Debye_temperature_from_the_elastic_constants_in_K": 758, "least_lattice_thermal_conductivity_at_300_K_by_Cahill's_model_in_W/(m_K)": 1.45, "lattice_thermal_conductivity_at_300_K_by_Slack's_formula_in_W/(m_K)": null}, "structure": {"cell": {"a": 3.203, "c": 11.259}, "sites": [["Ti", "4f", "1/3", "2/3", 0.5991], ["C", "2a", 0, 0, 0], ["S", "2c", "1/3", "2/3", 0.25]], "relaxed_in": "PBE", "starting_structure": "a measured one from the Crystallography Open Database"}, "notes_on_the_results": {"notes": ["Sound, from the elastic constants by the DFT code's PBE: in a polycrystal 8.78 km/s lengthwise and 5.36 in shear, from a bulk modulus of 180 GPa, a shear modulus of 133 GPa and a density of 4.64 g/cm³. Its acoustic impedance is 40.7 MRayl.", "The three waves' speeds in km/s are 8.46, 5.85 and 5.03 along a; 8.73, 5.85 and 5.85 along c. Over all directions they range from 5.03 to 9.07.", "Debye temperature: 758 K, from a mean speed of 5.91 km/s, which is over the single crystal's directions and weights the slowest waves most.", "Cahill's model gives 1.45 W/(m K) at 300 K for the conductivity that its lattice would have as a glass, which is roughly the least that it could have.", "In PBE it is a metal, whose electrons carry and scatter heat, so Slack's estimate is left out."]}, "run_times": {"this_calculation": ["PBE relaxation in a fixed cell for the elastic constants, 4 runs (8 atoms, 2,646 k-points): from 6 s (3 steps) to 51 s (4 steps) on 16 vCPUs, summing to 99 s."]}}